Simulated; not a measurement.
{"formula": "PbMnIn2Br6", "space_group": "P2_1/c", "property": "relaxed structure and formation energy", "method": {"name": "r²SCAN+U+rVV10 (U = 1.7 eV on Mn)", "program": "dft", "known_error": "On oxides and halides with a U in our tests, it missed measured formation enthalpies by 0.03 eV per atom and volumes by 2% on average. Its competing phases and elements may have used any of our builds. Put on one zero, their energies agreed within 0.13 meV per atom in nine of ten, but about one magnetic run in fifty ended in another state."}, "notes": ["A learned potential took the relaxation's first steps, and DFT finished it. No distortion of lower symmetry was looked for, except any that an order of spins or orbitals brings, so the crystal may be unstable against one.", "The values with spin–orbit coupling rest on a further run, with no atom moved and the spins started along c. All the others leave it out. In our tests on four compounds of Pb, formation energies lay 0.12 eV per atom below measured enthalpies on average without the coupling, and 0.03 below with it.", "The hull is built from a list of measured and predicted phases of these elements, in the same method. Most of those were relaxed by a learned potential and then loosely by DFT, which in a few left the potential's cell as it was.", "The energies of the metals with a U, and of O₂, F₂ and Cl₂, each have a shift that is fitted to measured formation enthalpies.", "A label such as Br1 counts that element's sites, in the structure's order.", "Our list of phases has no other structure of this formula, so none was compared.", "Its gap is called direct or indirect in the zone of the magnetic cell, which is twice as large as the crystal's primitive cell and folds its bands.", "In our tests on five chlorides and bromides, the gap in r²SCAN with a U was up to 1.5 eV too narrow.", "With spin–orbit coupling a gap in r²SCAN+U+rVV10 is usually too narrow, so it needn't be nearer the real one than the gap without.", "r²SCAN+U+rVV10 can choose the wrong magnetic order, or give one to a crystal that really has none."], "caution": "Some of these results are doubtful; see the notes after them.", "structure": {"cell": {"a": 7.171, "b": 8.071, "c": 12.866, "beta": 122.57}, "sites": [["Pb", "2a", 0, 0, 0], ["Mn", "2d", 0.5, 0, 0.5], ["In", "4e", 0.2088, 0.0929, 0.7483], ["Br", "4e", 0.1378, 0.1678, 0.4546], ["Br", "4e", 0.2921, 0.7049, 0.4478], ["Br", "4e", 0.3806, 0.0275, 0.2633]], "relaxed_in": "r²SCAN+U+rVV10 (U = 1.7 eV on Mn)", "before_relaxation": {"source": "a calculated one from the Alexandria database", "space_group": "P2_1/c", "cell": {"a": 7.511, "b": 8.045, "c": 13.262, "beta": 124.07}, "sites": [["Pb", "2a", 0, 0, 0], ["Mn", "2d", 0.5, 0, 0.5], ["In", "4e", 0.2199, 0.0832, 0.7486], ["Br", "4e", 0.1568, 0.1772, 0.4531], ["Br", "4e", 0.275, 0.7131, 0.4471], ["Br", "4e", 0.3724, 0.0256, 0.2663]]}}, "values": {"formation_energy_eV_per_atom": -0.955, "energy_above_hull_meV_per_atom": 40, "band_gap_eV": 2.54, "gap_is_direct": false, "least_direct_gap_eV": 2.58, "density_g_per_cm3": 5.14, "volume_Å3_per_atom": 31.38, "magnetic_order": "antiferromagnetic", "kind_of_order_is_decided_in_this_method": true, "net_moment_μB_per_formula_unit": 0.0, "formation_energy_with_spin_orbit_eV_per_atom": -0.922, "band_gap_with_spin_orbit_eV": 2.09, "dimensions_of_bonding": 3, "is_polar": false, "nearest_neighbours_Å": {"Mn–Br": 2.69, "Pb–Br": 3.0, "In–Br": 3.18}, "neighbours": {"Pb": "6 Br (2 at 3.00, 2 at 3.01 and 2 at 3.02 Å) [PbBr₆ octahedron, angles 84 to 96°]", "Mn": "6 Br (2 at 2.69 and 4 at 2.70 Å) [MnBr₆ octahedron]", "In": "8 Br at 3.18 to 3.72 Å [1 more Br at 4.26 Å]", "Br1": "1 Mn at 2.70 Å, 1 Pb at 3.02 Å and 3 In (1 at 3.23, 1 at 3.53 and 1 at 3.58 Å)", "Br2": "1 Mn at 2.70 Å, 1 Pb at 3.01 Å and 3 In (1 at 3.33, 1 at 3.49 and 1 at 3.72 Å)", "Br3": "1 Mn at 2.69 Å, 1 Pb at 3.00 Å and 2 In at 3.18 and 3.27 Å"}, "lowest_mixture_of_other_formulas": [{"formula": "MnInBr3", "space_group": "Pnma", "share_of_atoms": 0.5, "formation_energy_eV_per_atom": -1.054, "structure_is_from": "the Materials Project"}, {"formula": "Pb2InBr5", "space_group": "P2_1/c", "share_of_atoms": 0.4, "formation_energy_eV_per_atom": -0.985, "structure_is_by_analogy": true}, {"formula": "InBr", "space_group": "Cmcm", "share_of_atoms": 0.1, "formation_energy_eV_per_atom": -0.741, "structure_is_from": "the Materials Project"}], "energy_above_that_mixture_meV_per_atom": 40}, "notes_on_the_results": {"notes": ["Through its 6 Br, Pb shares faces with 2 In, edges with 4 In, and corners with 6 Mn and 2 In. Through its 6 Br, Mn shares faces with 2 In, edges with 4 In, and corners with 6 Pb and 2 In. Through its 8 Br, In shares faces with 1 Pb and 1 Mn, edges with 2 Pb, 2 Mn and 4 In, and corners with 1 Pb, 1 Mn and 6 In.", "The formation energy is relative to fcc Pb, Mn's fitted energy, fcc In and solid Br₂.", "The spins lie 7.2 Å or more apart and hardly couple, so they would be paramagnetic at all but the lowest temperatures.", "Occupations of the d shells' natural orbitals, out of 1 for each spin, with U = 1.7 eV on Mn: Mn, majority 1.00 × 3, 0.99 × 2 and minority 0.10 × 2, 0.03, 0.02 × 2.", "Its band edges weren't searched for again with spin–orbit coupling, so its gap with that may be too wide."]}, "run_times": {"relaxation_and_ground_state": ["The learned potential PET-OMat, first guess at the structure, which DFT may not use (20 atoms): 7 s on 4 vCPUs (AMD EPYC).", "r²SCAN+U+rVV10 single point, 10 runs (spin-polarised): from 5 s to 14 s (both of those: 20 atoms, 24 k-points, light settings) on 16 vCPUs, summing to 94 s.", "r²SCAN+U+rVV10 relaxation, 4 runs (spin-polarised): from 12 s (20 atoms, 72 k-points, 2 steps) to 41 s (40 atoms, 36 k-points, 2 steps) on 16 vCPUs, summing to 2.0 min.", "r²SCAN+U+rVV10 single point with band energies, 3 runs (40 atoms, spin-polarised): from 35 s (9 k-points, bands at 13 k-points) to 79 s (36 k-points, bands at 34 k-points) on 16 vCPUs, summing to 3.0 min.", "r²SCAN+U+rVV10+SOC single point with band energies (40 atoms, 9 k-points, bands at 13 k-points): 1.8 min on 16 vCPUs (AMD EPYC).", "Together these used 2.2 vCPU-hours."]}}